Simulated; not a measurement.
{"formula": "BaCu2Te2", "space_group": "Fddd", "property": "spin–orbit splittings at the band edges", "method": {"name": "r²SCAN with spin–orbit coupling", "program": "dft", "known_error": "In our tests on 11 semiconductors with no atom heavier than tellurium, r²SCAN's split-off energies were typically 5% under the measured ones (in Carrier and Wei, arXiv:cond-mat/0403409), while its gaps are usually too narrow, and its spin splittings have had only one test against measurement (Sakano et al., arXiv:1205.3005)."}, "notes": ["The bands, and so the gap, were made self-consistent with spin–orbit coupling, with no atom moved.", "The crystal has an inversion, which with time reversal keeps every level twofold, so no band's spins are split.", "The remaining notes are on the crystal's structure and ground state.", "r²SCAN+rVV10 puts Cu's and Ag's filled d levels too high, so such a compound's gap is typically 0.6 to 1.1 eV too narrow, and can close.", "With spin–orbit coupling a gap in r²SCAN+rVV10 is usually too narrow, so it needn't be nearer the real one than the gap without."], "caution": "Some of these results are doubtful; see the notes after them.", "values": {"r²SCAN_gap_without_the_coupling_eV": 0.99, "r²SCAN_gap_with_the_coupling_eV": 0.88, "valence_top_at": "Γ", "conduction_bottom_at": "Γ", "valence_spin_splitting_meV": 0, "valence_spin_splitting_coefficient_α_eV_Å": 0, "conduction_spin_splitting_meV": 0, "conduction_spin_splitting_coefficient_α_eV_Å": 0}, "structure": {"origin_choice": 2, "cell": {"a": 8.421, "b": 11.097, "c": 11.484}, "sites": [["Ba", "8a", 0.125, 0.125, 0.125], ["Cu", "16f", 0.125, 0.5107, 0.125], ["Te", "16g", 0.125, 0.125, 0.4227]], "relaxed_in": "r²SCAN+rVV10", "starting_structure": "a calculated one from the Alexandria database"}, "ground_state": {"method": "r²SCAN+rVV10", "program": "dft", "energy_above_hull_meV_per_atom": 93, "magnetic_order": "none"}, "notes_on_the_results": {"notes": ["Without the coupling, the valence edge at Γ has three levels within 414 meV. With it, the second pair of levels there lies 232 meV lower than the first, and the third 684 meV lower. The closest fit to one threefold level has a split-off energy of 481 meV. That doesn't count as a value, since levels so far apart may be unrelated, and fit by chance.", "Without the coupling, the conduction edge isn't a threefold level that lies clear of the other bands, so it gets no split-off energy.", "The remaining notes are on the crystal's structure and ground state.", "Another structure of this formula, one from the Materials Project in space group Pnma, lies 77 meV per atom below the crystal."]}, "run_times": {"this_property": ["r²SCAN single point, 2 runs (10 atoms): 10 s (32 k-points) and 38 s (192 k-points) on 4 vCPUs (Intel Xeon).", "r²SCAN single point with band energies (10 atoms, 105 k-points, bands at 95 k-points): 19 s on 16 vCPUs (Intel Xeon).", "r²SCAN single point with band energies (10 atoms, 105 k-points, bands at 14 k-points): 29 s on 4 vCPUs (Intel Xeon).", "r²SCAN+SOC single point with band energies (10 atoms, 4×4×4 k-mesh, with a search for the band edges over many further k-points): 17 s on 16 vCPUs (Intel Xeon).", "Together these used 15 vCPU-minutes."]}}